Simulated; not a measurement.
{"defect": "Ti in place of Hf", "place": "2.9 Å from the electrode's outer plane at interface 1", "stack": "monoclinic HfO₂(010) between TiN(001) electrodes with 7.5 more O per nm²", "series": ["Ti in place of the oxide's cation, in a stack of monoclinic HfO₂(010) between TiN(001) electrodes with 7.5 more O per nm², by its depth", "Impurities in place of the oxide's cation at interface 1, in a stack of monoclinic HfO₂(010) between TiN(001) electrodes with 7.5 more O per nm², by the element", "Ti in place of the oxide's cation at the interface, for monoclinic HfO₂ between electrodes, by the electrode"], "model": "The clean cell has 304 atoms and an area of 107 Å², with sides of 10.6 and 10.7 Å. It repeats the electrode and the oxide with no vacuum, so it's a shorted capacitor with two interfaces, whose outer planes of metal are 21.9 Å apart. The electrode is 5 atomic planes of rock-salt TiN(001). It's strained by +2.5% and −3.0% in the plane, to fit the oxide, which has r²SCAN's lattice. The oxide has 8 O atoms beyond its formula for each interface. From interface 1 to 2, its planes of 8 cations have 16, 16, 16, 16, 16, 16, 16 and 16 O atoms before, between and after them. The learned potential PET-MAD annealed its faces from 2200 K, with springs that kept the electrode whole and the layers from mixing. r²SCAN took the lowest of 3 such stacks, tried 14 local disturbances on it (none of the last round lowered it by over 0.06 eV), and relaxed its atoms and period. It is one model, and a real interface has many structures.", "method": "Plane-wave PAW DFT, with waves that fade out about a cutoff of 510 eV and end at 561, a shifted 2×2×1 k-mesh and 0.2 eV of Gaussian smearing, extrapolated to none. The meta-GGA r²SCAN relaxed all the atoms. The screened hybrid HSE06, the meta-GGA LAK and the GGA PBEsol are single points on its structures. Each functional's last run had a search for lower electronic states, and a free spin unless a note says otherwise. A hybrid gives the oxide the widest gap of these, and is the least suited to the metal. The learned potential PET-MAD relaxed 14 starts at this site. r²SCAN relaxed 2 of the resulting forms. Before r²SCAN's lowest form was chosen, another learned potential relaxed 64 distortions of the best so far, and r²SCAN relaxed 1 of the new forms that it gave. The lattice is the clean stack's. Every formation energy includes r²SCAN's step to a 4×4×1 mesh, which is +0.00 eV. The oxide's band edges are its bulk's in the same functional, lined up by the potential at its inner atoms. The cell is neutral, so any charge on the defect comes from the electrodes, whose Fermi level sets it. Every value is for this cell's 9.4 × 10¹³ defects per cm², with no correction to a lone defect. Inside the oxide that density favours smaller charges, lowers a positive defect's levels and raises a negative one's. No value has vibrations or temperature.", "known_errors": "Against 10 measured barriers for electrons, in stacks with stoichiometric interfaces, HSE06 was 1.34 eV off on average (42% of their size), mostly too low. That failed our check, as it did no better between like cases than predicting no change. Against 8 measured barriers for electrons, in stacks with oxidised interfaces, HSE06 was 0.80 eV off on average (25% of their size), mostly too low. That failed our check, as it did no better between like cases than predicting no change. A defect's shift of the barrier had the measured sign in 9 of 9 cases in HSE06, as a median over sites, though 7 of those medians were under 0.1 eV. No formation energy or size of a shift was checked. Where this model's barriers differ from a real gate's, a defect inside the oxide can take another charge there, and its energy differs by about its charge times that. In r²SCAN, doubling the cell's area (at one k-point) lowered the formation energies of charged defects inside the oxide by 0.07 to 0.21 eV in HfO₂ (four cases, averaging 3.5% of their mean size) and by 0.4 to 0.5 eV in SiO₂ (three, 23%). It moved two in amorphous Al₂O₃ by −0.1 and +0.7 eV, the second of which had rebuilt the small cell's glass, and two at an interface by up to 0.06 eV. A harder search, from other random starts, agreed within 0.02 eV in 22 of 23 sampled cases, and lowered one O vacancy in a glass by 1.4 eV (23%). Both used only PET-MAD. Further starts from another learned potential lowered 5 of 50 cases by over 0.1 eV, by a median of 0.4 eV (19%) and up to 4.8, and the method says whether this case had those. No search annealed, so a lower form can still be missed, above all in a glass.", "notes": ["In HSE06 the spins of far atoms differ from the clean stack's, which adds noise to that energy."], "conventions": "A formation energy exchanges atoms with hcp Ti and hcp Hf. A solid element has its r²SCAN structure and no spin, and a hybrid's energy for a metal is a doubtful zero. Edges and peaks count from the Fermi level, and the near atoms' places from the defect, with z rising through the oxide from interface 1 to 2. The barrier runs from the Fermi level to the oxide's conduction edge. The bands' shift fades towards a far electrode because the two are shorted. The barrier's shift follows that of the bands back to the nearer interface, and a positive one raises the electrode's effective work function. A peak is one in the density of Kohn–Sham states on the oxide's atoms near the defect, between −5 and +2.8 eV, and isn't a charge transition level. An orbital of both spins that lay wholly on those atoms would count as two states.", "the_site_in_the_clean_stack_in_r²SCAN": [{"atom": "Hf130", "bonds_angstrom": ["O 2.04", "O 2.06", "O 2.08", "O 2.09", "O 2.10", "O 2.17", "O 2.35"], "bader_charge": 2.7}], "formation_energy_eV": {"HSE06": 1.18, "LAK": 1.14, "r²SCAN": 1.27, "PBEsol": 1.19}, "electron_barrier_of_the_clean_interface_eV": {"HSE06": 2.23, "LAK": 2.04, "r²SCAN": 1.93, "PBEsol": 1.67}, "shift_of_that_barrier_eV": {"HSE06": 0.1, "LAK": 0.1, "r²SCAN": 0.09, "PBEsol": 0.08}, "agreement_of_the_functionals": {"formation_energy": "the same sign in all, with a spread of 0.13 eV, or 11% of its mean size", "shift_of_the_barrier": "the same sign in all, with a spread of 0.02 eV, or 22% of its mean size"}, "relaxed_structure": {"r²SCAN": {"bonds_angstrom": {"Ti305": {"O126": 1.92, "O292": 1.95, "O293": 1.95, "O138": 1.97, "O142": 2.05, "O124": 2.05}}, "largest_move_of_a_host_atom_angstrom": {"within 5 Å": 0.27, "beyond": 0.06}, "near_atoms_angstrom": {"Ti305": [0.0, 0.0, 0.0], "O126": [1.6, 0.62, -0.87], "O292": [-0.92, 1.44, -0.93], "O293": [0.61, -1.55, -1.01], "O138": [0.87, 1.18, 1.31], "O142": [-0.53, -1.28, 1.51], "O124": [-1.62, -0.91, -0.87], "O149": [-1.73, 1.19, 1.78], "Ti118": [1.84, -0.54, -2.4], "N107": [-0.19, -0.01, -3.07], "O146": [2.14, -1.43, 1.69], "Ti119": [-0.62, -2.05, -2.35], "Hf135": [-1.97, -2.51, 0.55], "Ti112": [-2.29, 0.44, -2.25], "Hf134": [2.5, 2.12, 0.28], "Ti111": [0.11, 2.18, -2.51], "O294": [1.01, 3.15, -1.04]}}}, "other_minima_without_the_electronic_search": {"r²SCAN": [{"eV_higher": 0.41, "bonded_to": "six O"}]}, "electrons": {"HSE06": {"oxide_edges_nearest_the_defect_in_the_clean_stack_eV": {"valence": -3.45, "conduction": 2.23}, "those_edges_as_the_layer_of_defects_shifts_them_eV": {"valence": -3.41, "conduction": 2.27}, "peaks_that_it_adds_in_that_gap": [{"eV": 1.88, "state": "empty", "states_on_the_near_atoms": 2.8, "mostly_on": ["Ti305"]}], "bader_electrons_gained_by_the_electrode": 0.0, "bader_charges": {"Ti305": 2.4, "O126": -1.22, "O292": -1.24, "O293": -1.14, "O138": -1.31, "O142": -1.37, "O124": -1.25}, "their_changes_from_the_clean_stack": {"O126": 0.06, "O292": 0.05, "O293": 0.04, "O138": 0.05, "O142": 0.02, "O124": 0.04}, "spin_on_the_near_atoms_muB": 0.07, "shift_of_the_oxide's_bands_eV_by_distance_from_that_interface": {"5 Å": 0.07, "8 Å": 0.06, "11 Å": 0.05, "15 Å": 0.03, "18 Å": 0.02}}, "LAK": {"oxide_edges_nearest_the_defect_in_the_clean_stack_eV": {"valence": -2.76, "conduction": 2.04}, "those_edges_as_the_layer_of_defects_shifts_them_eV": {"valence": -2.72, "conduction": 2.08}, "peaks_that_it_adds_in_that_gap": [{"eV": 1.47, "state": "empty", "states_on_the_near_atoms": 2.9, "mostly_on": ["Ti305"]}], "bader_electrons_gained_by_the_electrode": 0.0, "bader_charges": {"Ti305": 2.37, "O126": -1.21, "O292": -1.23, "O293": -1.12, "O138": -1.31, "O142": -1.37, "O124": -1.24}, "their_changes_from_the_clean_stack": {"O126": 0.07, "O292": 0.06, "O293": 0.05, "O138": 0.05, "O142": 0.03, "O124": 0.04}, "spin_on_the_near_atoms_muB": 0.0, "shift_of_the_oxide's_bands_eV_by_distance_from_that_interface": {"5 Å": 0.06, "8 Å": 0.06, "11 Å": 0.05, "15 Å": 0.03, "18 Å": 0.02}}, "r²SCAN": {"oxide_edges_nearest_the_defect_in_the_clean_stack_eV": {"valence": -2.65, "conduction": 1.93}, "those_edges_as_the_layer_of_defects_shifts_them_eV": {"valence": -2.61, "conduction": 1.97}, "peaks_that_it_adds_in_that_gap": [{"eV": 1.46, "state": "empty", "states_on_the_near_atoms": 2.8, "mostly_on": ["Ti305"]}], "bader_electrons_gained_by_the_electrode": -0.01, "bader_charges": {"Ti305": 2.32, "O126": -1.19, "O292": -1.21, "O293": -1.1, "O138": -1.28, "O142": -1.35, "O124": -1.22}, "their_changes_from_the_clean_stack": {"O126": 0.06, "O292": 0.06, "O293": 0.05, "O138": 0.05, "O142": 0.03, "O124": 0.04}, "spin_on_the_near_atoms_muB": 0.0, "shift_of_the_oxide's_bands_eV_by_distance_from_that_interface": {"5 Å": 0.06, "8 Å": 0.06, "11 Å": 0.05, "15 Å": 0.03, "18 Å": 0.02}}, "PBEsol": {"oxide_edges_nearest_the_defect_in_the_clean_stack_eV": {"valence": -2.3, "conduction": 1.67}, "those_edges_as_the_layer_of_defects_shifts_them_eV": {"valence": -2.26, "conduction": 1.71}, "peaks_that_it_adds_in_that_gap": [{"eV": 1.38, "state": "empty", "states_on_the_near_atoms": 2.8, "mostly_on": ["Ti305"]}], "bader_electrons_gained_by_the_electrode": -0.01, "bader_charges": {"Ti305": 2.21, "O126": -1.13, "O292": -1.15, "O293": -1.05, "O138": -1.22, "O142": -1.29, "O124": -1.16}, "their_changes_from_the_clean_stack": {"O126": 0.06, "O292": 0.06, "O293": 0.05, "O138": 0.05, "O142": 0.03, "O124": 0.04}, "spin_on_the_near_atoms_muB": 0.0, "shift_of_the_oxide's_bands_eV_by_distance_from_that_interface": {"5 Å": 0.05, "8 Å": 0.05, "11 Å": 0.04, "15 Å": 0.03, "18 Å": 0.01}}}, "run_times": ["search of the defect's forms with the learned potential PET-MAD (304 atoms): 215 s on 16 vCPUs (AMD EPYC).", "relaxation with r²SCAN, 4 runs (304 atoms): 142 to 1,180 s each on 16 vCPUs (AMD EPYC, Intel Xeon 6975P-C).", "single point with r²SCAN, 4 runs (304 atoms): 328 to 1,718 s each on 32 vCPUs (AMD EPYC, AMD EPYC 9755).", "relaxations with a learned potential, and not DFT (304 atoms): 10 s on one shared H100.", "single point with HSE06 (304 atoms): 545 s on one H200.", "single point with HSE06 (304 atoms): 1,487 s on one H100.", "single point with LAK, 2 runs (304 atoms): 719 to 951 s each on 32 vCPUs (AMD EPYC).", "single point with PBEsol, 2 runs (304 atoms): 434 to 1,380 s each on 32 vCPUs (AMD EPYC, AMD EPYC 9755)."]}